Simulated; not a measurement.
{"reaction": "[Pb(H₂O)₆]²⁺ + C₃H₃N₂⁻ ⇌ [Pb(C₃H₄N₂)(OH)(H₂O)₂]⁺ + 3 H₂O", "what": "Binding of C₃H₃N₂⁻, to give Pb(II) with 1 × pyrazole, at a net charge of +1", "ligand": {"name": "pyrazole", "as_a_neutral_molecule": "C₃H₄N₂", "SMILES_without_its_movable_protons,_and_with_its_donors_numbered": "c1cc[n-:1][n:2]1"}, "about": "An equilibrium in water at 25 °C and infinite dilution, of the sort that decides what wet etches, cleans and polishes dissolve and keep in solution. A complex here has one central atom, and is given in its lowest form found, with whatever number of bound waters that has. Ions and ligands are crossed to fill series, so many of these species would really precipitate, polymerise or react further, or form too slowly to be seen, and none of that is considered.", "series": ["Binding of C₃H₃N₂⁻, to give M(II) with 1 × pyrazole, at a net charge of +1", "Binding of L, with a charge of −1, to give Pb(II) with 1 × L, at a net charge of +1", "Binding of C₃H₃N₂⁻, to give Pb(II) with n × pyrazole, at a net charge of +2 − n"], "method": {"solvent": "There are two models of the water, both inside a continuum. The fuller one gives each solute 12 explicit outer waters, beyond any that are bound to its centre. The other has no outer waters. The continuum has no hydrogen bonds, and hydrates small or highly charged ions too weakly, so without outer waters a reaction that neutralises charge is often too favourable by many powers of ten.", "structures": "The learned potential OrbMol-v2, with a cheap continuum and corrections from DFT, searched the number of bound waters, the donors, the protons' places, the shape and the conformation. The lowest forms were then relaxed in B3LYP-D4 by PySCF, in C-PCM water with SMD's radii, with def2-SVP on H to F, def2-TZVP on heavier atoms (less the main groups' f functions), and diffuse functions on N, chalcogens and halogens. They were ranked by their free energy in ωB97M-V, the main method, less 8 kJ/mol for each bound water, which is our estimate of its gain from outer waters. The lowest was given outer waters, as were any close second and any likely form with one or two more bound waters, which may last only among outer ones. The lowest of those was then taken, by that method and the potential's vibrations, or by DFT's own where those were in doubt. It's used in every method. The model with no outer waters uses the form from which that cluster was begun, which needn't be its own lowest. Except under its clusters, a species is described below as it is with no outer waters.", "outer_waters": "The learned potential searched about 250 arrangements of the outer waters on that form, and B3LYP-D4 relaxed the whole of the likeliest cluster in which the solute keeps its protons and ligands. Its vibrations are from one-sided differences of DFT's forces, less the potential's estimate of their anharmonic error. A solute X has the chemical potential of X(H₂O)₁₂, less that of (H₂O)₁₂ at a twelfth of the liquid's concentration. One minimum so stands for the liquid's many arrangements. Bound waters may come off as it relaxes, which leaves more than 12 outer ones, and those further ones are subtracted at water's own chemical potential. The solute's conformation isn't searched again among the waters, so it may keep an inner hydrogen bond that they would really open. A free ligand, or an ion with only water's ligands, usually has the mean of two or three independent searches. Any CCSD(T) value with outer waters is ωB97M-V's, plus what CCSD(T) changes in the reaction without them, in which each proton is for this counted as H₃O⁺ less H₂O. There is none if a species has another form among the waters.", "free_energies": "All methods share the terms for nuclear motion: a rigid rotor with B3LYP-D4's unscaled harmonic vibrations, from differences of its forces, with Grimme's free-rotor entropy for modes under about 100 cm⁻¹. Small imaginary wavenumbers, which waters' nearly free turns often give, count as real. The terms include the spin's multiplicity and the symmetry number, which for a complex and its clusters is that of its donors on the nearest ideal polyhedron, halved if it's chiral and its ligand isn't. A linear complex has the whole molecule's, if that is larger. Other forms, conformers and orbital degeneracy aren't counted. Solutes are at 1 mol/L, and water is the pure liquid.", "energies": "Final energies are single points by PySCF, in the def2-TZVPD basis with density fitting, in SMD's continuum of water at 25 °C, with SMD18's radii for Br and I and at least 2 Å for each metal. Elements past Kr have def2's scalar-relativistic core potentials, and there is no other relativity, no spin–orbit coupling and no counterpoise correction. The second continuum is C-PCM, with 1.2 times the van der Waals radii (1.32 Å for H, and at least 2.4 Å for metals) and no surface tensions. The values in a vacuum are on the same structures. There most ions with two or more negative charges don't bind their last electrons, which only the basis holds in. CCSD(T) is a composite estimate of its basis limit in a vacuum, with ωB97M-V's solvation energy added: Hartree–Fock in quadruple zeta, MP2's correlation extrapolated from triple and quadruple zeta (both by PySCF), and Psi4's DLPNO-CCSD(T) less its local MP2 in triple zeta, with its normal cut-offs, but for a tight one on pairs and looser ones on triples. The bases are jun-cc-pV(n+d)Z for H, B to F and Al to Cl, cc-pwCVnZ for the d block, and aug-cc-pwCVnZ less its highest diffuse shell for the heavier p block, with core potentials from Cu on. The d block's outer cores and the heavier p block's d shells are correlated, and other cores are frozen. On 14 small reactions of ours, the local approximation was 0.014 eV (0.6% of their mean size) from canonical CCSD(T) on average, and at most 0.04 eV (3%), and bound every complex a little too weakly.", "water": "With outer waters, a water molecule's chemical potential is the step from (H₂O)₁₂ to (H₂O)₁₃, by the means of about 16 searches of each. Without them, it's that of one molecule in the continuum, at 55.34 mol/L.", "properties": "Charges, spins and Wiberg's bond orders are of ωB97M-V's orbitals in SMD, in intrinsic atomic orbitals that are built on the free atoms' Hartree–Fock orbitals. The frontier levels are that calculation's too, where the lowest empty one is often a diffuse state, and the dipole is about the centre of mass.", "tests": "Of 464 species that were searched again with twice the starts, 13 came out over 14 kJ/mol lower with outer waters, which is 2.5 powers of ten in a constant, and 13 as much higher. The largest fall was 25 kJ/mol. Of 925 searches of outer waters on ions that had several, 1 ended over 25 kJ/mol above their middle one, or the lower of two. Such a stray is left out, but wouldn't be noticed in a complex with a ligand, which nearly always has only one. In 189 reactions with no outer waters, ωB97M-V/def2-QZVPPD was 2.9 kJ/mol from the main method on average (4.2% of their free energies' mean size). In 189 reactions with no outer waters, ωB97M-V by Psi4 was 0.9 kJ/mol from the main method on average (1.3% of their free energies' mean size).", "runs": "The runs below include those on rival forms, whose warnings needn't apply to the forms that are used."}, "results": [{"model": "with 12 outer waters", "equation": "[Pb(H₂O)₆]²⁺ + C₃H₃N₂⁻ ⇌ [Pb(C₃H₄N₂)(OH)(H₂O)₂]⁺ + 3 H₂O", "known_error": "Against 553 binding constants that were measured, or follow from measured constants, ωB97M-V's values with 12 outer waters were 2.5 powers of ten off on average (50% of their mean size), with a mean error of +1.8. The other methods' average misses were: PBE0-D3(BJ) 3.3, r²SCAN-D4 2.9, CCSD(T) 2.5 (on 131). Between like-charged cases that differ only in the ion or the ligand, the 2741 changes were off by 67% of their measured mean size, and 92% of the 1754 of a power of ten or more had the right sign. Within one oxidation state, the 2708 changes were off by 67% of their measured mean size, and 92% of the 1736 of a power of ten or more had the right sign. The check of ωB97M-V, whose marks were 2 powers of ten, 50% and 85%, was missed. For the 270 with a ligand that we class, like this one, as binding by one donor, the mean error was +0.3, with a standard deviation of 1.9. For the 137 with this case's charges, the mean error was +1.3, with a standard deviation of 2.0. For the 24 with this ion, the mean error was +0.6, with a standard deviation of 2.6. Too few have this ligand to give an error for those.", "scatter": "Independent searches of one solute's outer waters scatter by about 6 kJ/mol, which here is a standard deviation of about 1.4 in the value.", "log₁₀ K of binding": {"ωB97M-V": 8.4, "PBE0-D3(BJ)": 8.1, "r²SCAN-D4": 7.4}, "agreement": "The 3 methods agree in sign, and span 1.0, or 12% of ωB97M-V's value. They share the structures and the model of the water, whose errors aren't in that spread."}, {"model": "with no outer waters", "equation": "[Pb(H₂O)₆]²⁺ + C₃H₃N₂⁻ ⇌ [Pb(C₃H₄N₂)(OH)(H₂O)₂]⁺ + 3 H₂O", "known_error": "Against 553 binding constants that were measured, or follow from measured constants, ωB97M-V's values with no outer waters were 9.3 powers of ten off on average (185% of their mean size), with a mean error of +9.3. The other methods' average misses were: PBE0-D3(BJ) 10.0, r²SCAN-D4 10.1, LC-ωPBE-D3(BJ) 10.4, CCSD(T) 9.1 (on 188). Between like-charged cases that differ only in the ion or the ligand, the 2741 changes were off by 121% of their measured mean size, and 93% of the 1754 of a power of ten or more had the right sign. Within one oxidation state, the 2708 changes were off by 120% of their measured mean size, and 93% of the 1736 of a power of ten or more had the right sign. The check of ωB97M-V, whose marks were 2 powers of ten, 50% and 85%, was missed. For the 270 with a ligand that we class, like this one, as binding by one donor, the mean error was +6.9, with a standard deviation of 5.1. For the 137 with this case's charges, the mean error was +7.7, with a standard deviation of 4.2. For the 24 with this ion, the mean error was +7.2, with a standard deviation of 5.2. Too few have this ligand to give an error for those.", "log₁₀ K of binding": {"ωB97M-V": 15.2, "PBE0-D3(BJ)": 16.8, "r²SCAN-D4": 15.7, "LC-ωPBE-D3(BJ)": 18.3, "CCSD(T)": 16.3}, "agreement": "The 5 methods agree in sign, and span 3.1, or 20% of ωB97M-V's value. They share the structures and the model of the water, whose errors aren't in that spread.", "in_another_continuum": {"ωB97M-V in C-PCM": 19.5}}], "free_energy's_parts_kJ_per_mol": {"ωB97M-V energy in a vacuum": -879.6, "ωB97M-V SMD solvation": 821.2, "B3LYP-D4 nuclear motion, with spin and symmetry": -28.4, "total with no outer waters": -86.8, "ωB97M-V change to the model with outer waters": 38.9, "total with 12 outer waters": -47.8}, "species": [{"species": "[Pb(H₂O)₆]²⁺", "spin": "singlet", "coordination_number": 6, "shape": "distorted pentagonal pyramidal", "bonds_to_the_centre": [{"donor": "H₂O", "B3LYP-D4_lengths_Å": [2.496, 2.624, 2.641, 2.651, 2.682, 2.748], "ωB97M-V_bond_orders": [0.26, 0.2, 0.2, 0.19, 0.18, 0.15]}], "ωB97M-V_charges_e": {"Pb": 1.35, "H₂O, on average": 0.11}, "most_positive_proton": {"on": "O", "ωB97M-V_charge_e": 0.43, "B3LYP-D4_bond_length_Å": 0.972}, "ωB97M-V_levels_eV": {"highest filled": -10.929, "lowest empty": 0.47}, "ωB97M-V_dipole_D": 7.43, "ωB97M-V_SMD_solvation_energy_kJ_per_mol": -942.1, "CCSD_T1_diagnostic": 0.0107, "B3LYP-D4_zero_point_energy_kJ_per_mol": 370.8, "symmetry_number": 5, "searched": {"relaxations by the learned potential": 264, "constitutions ranked by DFT": 13, "forms that DFT began to relax": 8}, "other_forms": [{"form": "[Pb(H₂O)₅]²⁺", "spin": "singlet", "shape": "square pyramidal", "donors": {"H₂O": 5}, "free_energy_above_it_with_no_outer_waters_kJ_per_mol": {"ωB97M-V": -4.6, "PBE0-D3(BJ)": -6.3, "r²SCAN-D4": -2.1, "LC-ωPBE-D3(BJ)": -7.9}}, {"form": "[Pb(H₂O)₄]²⁺", "spin": "singlet", "shape": "seesaw", "donors": {"H₂O": 4}, "free_energy_above_it_with_no_outer_waters_kJ_per_mol": {"ωB97M-V": -4.3, "PBE0-D3(BJ)": -5.6, "r²SCAN-D4": 0.9, "LC-ωPBE-D3(BJ)": -10.1}}, {"form": "[Pb(H₂O)₃]²⁺", "spin": "singlet", "shape": "trigonal pyramidal", "donors": {"H₂O": 3}, "free_energy_above_it_with_no_outer_waters_kJ_per_mol": {"ωB97M-V": -1.7, "PBE0-D3(BJ)": -2.8, "r²SCAN-D4": 7.3, "LC-ωPBE-D3(BJ)": -9.8}}], "forms_compared_with_outer_waters": {"about": "Each is from its own search, and as DFT left it. Their free energies are by ωB97M-V and the learned potential's vibrations, and are unsure by about 10 kJ/mol. ", "forms": [{"form": "[Pb(H₂O)₆]²⁺", "spin": "singlet", "shape": "pentagonal pyramidal", "donors": {"H₂O": 6}, "free_energy_kJ_per_mol": 0}, {"form": "[Pb(H₂O)₅]²⁺", "spin": "singlet", "shape": "square pyramidal", "donors": {"H₂O": 5}, "free_energy_kJ_per_mol": 2}, {"form": "[Pb(H₂O)₇]²⁺", "spin": "singlet", "shape": "pentagonal bipyramidal", "donors": {"H₂O": 7}, "free_energy_kJ_per_mol": 9}]}, "its_clusters_with_outer_waters": [{"hydrogen_bonds_given_to_the_outer_waters": 11, "hydrogen_bonds_taken_from_them": 6, "ωB97M-V_charge_on_them_e": 0.38, "B3LYP-D4_bonds_to_the_centre_Å": {"H₂O": [2.484, 2.65, 2.679, 2.708, 2.711, 2.745]}, "ωB97M-V_chemical_potential_less_that_with_no_outer_waters_kJ_per_mol": 3.3}, {"its_form_in_this_cluster": {"form": "[Pb(H₂O)₅]²⁺", "spin": "singlet", "shape": "square pyramidal", "donors": {"H₂O": 5}}, "hydrogen_bonds_given_to_the_outer_waters": 10, "hydrogen_bonds_taken_from_them": 4, "ωB97M-V_charge_on_them_e": 0.47, "B3LYP-D4_bonds_to_the_centre_Å": {"H₂O": [2.477, 2.546, 2.612, 2.627, 2.678]}, "ωB97M-V_chemical_potential_less_that_with_no_outer_waters_kJ_per_mol": 5.2}]}, {"species": "C₃H₃N₂⁻", "spin": "singlet", "ωB97M-V_most_negative_donor's_charge_e": -0.42, "ωB97M-V_levels_eV": {"highest filled": -8.296, "lowest empty": 1.529}, "ωB97M-V_dipole_D": 5.04, "ωB97M-V_SMD_solvation_energy_kJ_per_mol": -266.8, "CCSD_T1_diagnostic": 0.0121, "B3LYP-D4_zero_point_energy_kJ_per_mol": 150.2, "symmetry_number": 2, "searched": {"relaxations by the learned potential": 132, "constitutions ranked by DFT": 1, "forms that DFT began to relax": 1}, "its_clusters_with_outer_waters": [{"hydrogen_bonds_given_to_the_outer_waters": 0, "hydrogen_bonds_taken_from_them": 4, "ωB97M-V_charge_on_them_e": -0.35, "ωB97M-V_chemical_potential_less_that_with_no_outer_waters_kJ_per_mol": -16.6}, {"hydrogen_bonds_given_to_the_outer_waters": 0, "hydrogen_bonds_taken_from_them": 4, "ωB97M-V_charge_on_them_e": -0.35, "ωB97M-V_chemical_potential_less_that_with_no_outer_waters_kJ_per_mol": -19.3}, {"hydrogen_bonds_given_to_the_outer_waters": 0, "hydrogen_bonds_taken_from_them": 4, "ωB97M-V_charge_on_them_e": -0.35, "ωB97M-V_chemical_potential_less_that_with_no_outer_waters_kJ_per_mol": -20.1}]}, {"species": "[Pb(C₃H₄N₂)(OH)(H₂O)₂]⁺", "spin": "singlet", "coordination_number": 4, "shape": "distorted seesaw", "opposite_each_other": ["H₂O and H₂O"], "bonds_to_the_centre": [{"donor": "ring N of C₃H₄N₂", "B3LYP-D4_lengths_Å": [2.475], "ωB97M-V_bond_orders": [0.36]}, {"donor": "OH", "B3LYP-D4_lengths_Å": [2.252], "ωB97M-V_bond_orders": [0.55]}, {"donor": "H₂O", "B3LYP-D4_lengths_Å": [2.634, 2.652], "ωB97M-V_bond_orders": [0.19, 0.19]}], "ωB97M-V_charges_e": {"Pb": 1.25, "C₃H₄N₂": 0.16, "OH": -0.62, "H₂O, on average": 0.1}, "the_ligands'_movable_protons_are_on": {"ring N": 1}, "most_positive_proton": {"on": "O", "ωB97M-V_charge_e": 0.423, "B3LYP-D4_bond_length_Å": 0.971}, "ωB97M-V_levels_eV": {"highest filled": -9.745, "lowest empty": 0.679}, "ωB97M-V_dipole_D": 5.61, "ωB97M-V_SMD_solvation_energy_kJ_per_mol": -295.4, "CCSD_T1_diagnostic": 0.014, "B3LYP-D4_zero_point_energy_kJ_per_mol": 344.2, "symmetry_number": 1, "searched": {"relaxations by the learned potential": 528, "constitutions ranked by DFT": 51, "forms that DFT began to relax": 17}, "other_forms": [{"form": "[Pb(C₃H₄N₂)(OH)(H₂O)]⁺", "spin": "singlet", "shape": "trigonal pyramidal", "donors": {"ring N of C₃H₄N₂": 1, "H₂O": 1, "OH": 1}, "the_ligands'_movable_protons_are_on": {"ring N": 1}, "free_energy_above_it_with_no_outer_waters_kJ_per_mol": {"ωB97M-V": -3.7, "PBE0-D3(BJ)": -3.8, "r²SCAN-D4": -0.8, "LC-ωPBE-D3(BJ)": -5.6}}, {"form": "[Pb(C₃H₄N₂)(OH)]⁺", "spin": "singlet", "shape": "bent", "donors": {"ring N of C₃H₄N₂": 1, "OH": 1}, "the_ligands'_movable_protons_are_on": {"ring N": 1}, "free_energy_above_it_with_no_outer_waters_kJ_per_mol": {"ωB97M-V": 6.5, "PBE0-D3(BJ)": 6.5, "r²SCAN-D4": 14.8, "LC-ωPBE-D3(BJ)": 3.0}}], "B3LYP-D4_harmonic_wavenumbers_cm⁻¹": "14i 42 51 62 70 98 114 119 129 156 158 180 198 232 342 352 378 397 403 621 661 676 780 835 898 924 932 938 1039 1058 1140 1201 1286 1395 1436 1519 1551 1570 1572 3251 3263 3264 3277 3750 3754 3793 3829 3832", "B3LYP-D4_atoms_Å": "Pb 0.000 0.000 0.000; C -0.311 -1.761 -4.141; C 0.766 -0.979 -4.554; C 1.125 -0.231 -3.416; N 0.320 -0.542 -2.394; N -0.539 -1.465 -2.847; H -0.918 -2.494 -4.668; H 1.224 -0.954 -5.540; H 1.916 0.507 -3.289; O -1.561 -1.589 -0.333; O 1.453 -2.191 0.166; O -1.880 1.557 -1.037; H -1.228 -1.817 -2.156; H -2.434 -1.234 -0.103; H 2.383 -2.012 -0.050; H 1.165 -2.836 -0.501; H -2.246 1.145 -1.838; H -1.516 2.404 -1.341", "forms_compared_with_outer_waters": {"about": "Each is from its own search, and as DFT left it. Their free energies are by ωB97M-V and the learned potential's vibrations, and are unsure by about 10 kJ/mol. ", "forms": [{"form": "[Pb(C₃H₄N₂)(OH)(H₂O)₂]⁺", "spin": "singlet", "shape": "seesaw", "donors": {"ring N of C₃H₄N₂": 1, "OH": 1, "H₂O": 2}, "the_ligands'_movable_protons_are_on": {"ring N": 1}, "free_energy_kJ_per_mol": 0}, {"form": "[Pb(C₃H₄N₂)(OH)(H₂O)]⁺", "spin": "singlet", "shape": "trigonal pyramidal", "donors": {"ring N of C₃H₄N₂": 1, "H₂O": 1, "OH": 1}, "the_ligands'_movable_protons_are_on": {"ring N": 1}, "free_energy_kJ_per_mol": 11}]}, "its_clusters_with_outer_waters": [{"hydrogen_bonds_given_to_the_outer_waters": 5, "hydrogen_bonds_taken_from_them": 3, "ωB97M-V_charge_on_them_e": 0.11, "B3LYP-D4_bonds_to_the_centre_Å": {"ring N of C₃H₄N₂": [2.493], "OH": [2.268], "H₂O": [2.584, 2.633]}, "ωB97M-V_chemical_potential_less_that_with_no_outer_waters_kJ_per_mol": -2.6}], "the_first_cluster's_B3LYP-D4_atoms_Å": "Pb 0.000 0.000 0.000; C 0.083 -1.353 -4.448; C 0.404 -0.016 -4.666; C 0.487 0.542 -3.378; N 0.237 -0.391 -2.451; N -0.011 -1.533 -3.115; H -0.080 -2.180 -5.137; H 0.554 0.482 -5.620; H 0.703 1.565 -3.078; O -1.867 -1.287 0.066; O 1.187 -2.295 0.006; O -1.817 1.618 -1.006; H -0.189 -2.420 -2.602; H -2.480 -0.930 -0.596; H 1.977 -2.107 -0.555; H 0.653 -2.936 -0.526; H -2.180 1.110 -1.771; H -1.409 2.438 -1.386; O 0.605 -6.340 -2.454; H 0.777 -6.382 -3.408; H 1.459 -6.549 -2.044; O 3.209 -1.588 -1.754; H 4.030 -1.229 -1.384; H 2.790 -0.834 -2.199; O -0.345 -3.872 -1.633; H -0.024 -4.755 -1.927; H -1.223 -4.003 -1.191; O -5.183 -0.314 -1.383; H -6.038 0.036 -1.678; H -4.883 0.285 -0.642; O -3.098 -0.529 2.286; H -3.712 -1.228 2.555; H -2.621 -0.888 1.478; O -2.642 -3.813 -0.188; H -3.487 -3.668 -0.670; H -2.326 -2.881 -0.008; O -0.870 3.493 -4.773; H -1.580 2.818 -4.921; H -0.060 3.079 -5.107; O -3.001 0.064 -2.952; H -3.853 -0.114 -2.478; H -2.586 -0.802 -3.083; O -4.160 1.329 0.510; H -3.330 1.557 0.034; H -3.865 0.722 1.229; O -2.910 1.714 -5.133; H -2.783 1.161 -5.919; H -2.965 1.079 -4.378; O -5.047 -3.099 -1.456; H -5.097 -2.117 -1.398; H -5.071 -3.291 -2.406; O -0.696 3.855 -2.067; H -0.717 3.736 -3.051; H 0.245 3.901 -1.840"}], "run_times": ["a search by a learned potential (OrbMol-v2, with a cheap continuum), with single points by B3LYP-D4 in C-PCM water in PySCF, 4 runs (3 to 25 atoms): 18 to 462 s each on 8 vCPUs (AMD EPYC).", "relaxation of the likeliest forms by B3LYP-D4 in C-PCM water, in PySCF, 6 runs (13 to 27 atoms): 160 to 1,389 s each on 8 vCPUs (AMD EPYC, Intel Xeon).", "a search by a learned potential (OrbMol-v2, with a cheap continuum), with single points and forces by B3LYP-D4 in C-PCM water in PySCF, 3 runs (22 to 27 atoms): 365 to 558 s each on 8 vCPUs (AMD EPYC, Intel Xeon).", "relaxation of the likeliest forms by B3LYP-D4 in C-PCM water, in PySCF, 2 runs (3 to 8 atoms): 17 to 24 s each on 4 vCPUs (AMD EPYC).", "vibrations by B3LYP-D4 in C-PCM water, in PySCF, 6 runs (3 to 13 atoms): 5 to 364 s each on 4 vCPUs (AMD EPYC, Intel Xeon).", "def2-TZVPD single points in PySCF, in four functionals in SMD water, and in ωB97M-V also in C-PCM and a vacuum, 16 runs (3 to 24 atoms): 11 to 854 s each on 4 vCPUs (AMD EPYC, Intel Xeon).", "vibrations by B3LYP-D4 in C-PCM water, in PySCF, 4 runs (15 to 19 atoms): 172 to 251 s each on 16 vCPUs (AMD EPYC, Intel Xeon).", "a search for forms with more bound waters by a learned potential (OrbMol-v2, with a cheap continuum), with single points by B3LYP-D4 in C-PCM water in PySCF, 2 runs (22 to 24 atoms): 85 to 118 s each on 8 vCPUs (AMD EPYC).", "a search of outer waters by a learned potential (OrbMol-v2, with a cheap continuum), 12 runs (44 to 58 atoms): 512 to 1,554 s each on 32 vCPUs (AMD EPYC, Intel Xeon).", "relaxation with outer waters by B3LYP-D4 in C-PCM water, in PySCF, 12 runs (44 to 58 atoms): 412 to 1,515 s each on 16 vCPUs (AMD EPYC, Intel Xeon).", "def2-TZVPD single points in PySCF, in three functionals in SMD water, 8 runs (44 to 55 atoms): 518 to 994 s each on 16 vCPUs (AMD EPYC, Intel Xeon).", "def2-TZVPD single points in PySCF, in three functionals in SMD water, 4 runs (54 to 58 atoms): 683 to 886 s each on 32 vCPUs (AMD EPYC, Intel Xeon).", "vibrations with outer waters by B3LYP-D4 in C-PCM water, in PySCF, 9 runs (44 to 55 atoms): 1,230 to 2,159 s each on 32 vCPUs (AMD EPYC)."]}